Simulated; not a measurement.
{"formula": "Zr6Rh5Pd", "space_group": "Immm", "property": "optical response and colour of a metal", "method": {"name": "r²SCAN", "program": "dft", "known_error": "In our tests on 21 metals, its reflectance near 633 nm missed the measured one by 4 percentage points in the median, but by 19 to 28 in copper, TiN and AuAl₂, and in an earlier test by 38 in VN."}, "notes": ["The spectrum is that of independent particles, without local fields or spin–orbit coupling. The free electrons' damping isn't calculated, but taken as 0.1 eV. The transitions between bands are smeared by 0.1 eV, and their lifetimes, which would smooth peaks and dips, are left out.", "A reflectance is a flat surface's at normal incidence, and the colour is that of its mirror reflection in daylight. They and ε are means over polarisations. The film is free-standing and has that mean ε, and the sunlight is AM1.5G. The sphere is far smaller than the wavelength, and a value for a range is a mean over photon energy. The dip is the lowest clear local minimum from 390 to 750 nm, and its place is only rough.", "The lowest plasmon is taken as the first energy at which ε₁ rises through zero with an ε₂ under 2, or under 5 if that zero is sharp. The strongest peak of energy loss can lie far higher. Over 8 eV ε₁ often grazes zero, so the plasmon can be many eV wide, and another zero could have counted. Its energy hasn't been tested against measurement."], "values": {"unscreened_plasma_energy_of_free_electrons_eV": 4.93, "least_unscreened_plasma_energy_over_polarisations_eV": 4.29, "polarisation_of_plasmon_and_onset": "along b", "lowest_plasmon_eV": 11.55, "interband_onset_eV": null, "reflectance_percent": {"450 nm": 33, "550 nm": 39, "633 nm": 55, "650 nm": 58}, "permittivity_at_633_nm": {"ε1": -4.8, "ε2": 8.7}, "dip_in_reflectance": {"wavelength_nm": 480, "reflectance_percent": 32}, "interband_ε2": {"0.5 eV": 108, "0.75 eV": 38, "1 eV": 27, "1.25 eV": 21, "1.5 eV": 14, "2 eV": 8.3, "3 eV": 10, "5 eV": 12}, "plasmonic_quality_−ε1/ε2_at_633_nm": 0.55, "colour_CIELAB": {"L*": 70, "a*": 10, "b*": 10, "C*": 14}, "sunlight_absorbed_by_an_opaque_piece_percent": 38, "daylight_through_a_10_nm_film_percent": 46, "width_of_hyperbolic_range_eV": 0.0, "absorption_of_a_small_sphere_in_water_um2_per_um3": {"400 to 700 nm": 20, "700 to 1350 nm": 5.1}, "mean_interband_ε2_from_800_to_2500_nm": 33}, "structure": {"cell": {"a": 4.619, "b": 6.636, "c": 13.971}, "sites": [["Zr", "4g", 0, 0.2495, 0], ["Zr", "8l", 0, 0.249, 0.3325], ["Rh", "2b", 0, 0.5, 0.5], ["Rh", "4i", 0, 0, 0.1611], ["Rh", "4j", 0.5, 0, 0.3245], ["Pd", "2c", 0.5, 0.5, 0]], "relaxed_in": "r²SCAN", "starting_structure": "a calculated one from the Alexandria database"}, "ground_state": {"method": "r²SCAN", "program": "dft", "energy_above_hull_meV_per_atom": 79, "magnetic_order": "none"}, "notes_on_the_results": {"notes": ["The free electrons' plasma energy is 4.93 eV (4.5 along a, 5.9 along b and 4.3 along c). The plasmon is given for light polarised along b, where the crystal conducts best. That polarisation's ε₁ first rises through zero at 2.25 eV, but with an ε₂ of 8.3 that is too damped to count as a plasmon. The lowest zero that is sharp, or has little loss, is the plasmon at 11.55 eV.", "Up to 8 eV, the mean ε₂ of the transitions between bands has a local peak of 20 at 4.0 eV. For light polarised along b, the ε₂ of the transitions between bands is already over 1 at 0.3 eV, the lowest energy that is looked at, so no onset is given. A clear window, in which it stays under 1 just above the plasmon, is looked for only where the plasmon lies under 5 eV.", "At 633 nm, depending on the polarisation, it reflects 55% along a, 52% along b and 57% along c, a contrast of 4 points by the unrounded values.", "Between 0.5 and 5 eV, a small sphere of it in water absorbs with its most prominent peak at 2.12 eV, where its cross-section for each volume is 26 μm² per μm³ and ε is −2.6 + 8.3i for the polarisation that absorbs most. By 5 eV that cross-section has risen further, to 44. The sphere's plasmon needs ε₁ near −3.5 and a small ε₂.", "From 2.24 eV to 2.30 eV, ε₁ is negative for one polarisation and positive for another. But to count as hyperbolic it has to be larger in size than ε₂ in both, and no such range is 0.05 eV wide. Within that stretch it comes nearest at 2.27 eV, where ε is 0.46 + 8.1i along a, 0.18 + 8.3i along b and −0.40 + 8.0i along c."]}, "run_times": {"this_property": ["r²SCAN single point with independent-particle optics (12 atoms, 320 k-points, 160-point k-mesh for the optics, 214 bands, k·p interpolation between the k-points): 5.0 min on 4 vCPUs (Intel Xeon)."]}}